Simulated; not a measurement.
{"formula": "Na5CmO5", "space_group": "C2/m", "property": "magnetic ground state among collinear orders", "method": {"name": "r²SCAN", "program": "dft", "known_error": "On compounds of Ce, Yb and the actinides in our tests, it told rightly whether a magnet has a net moment or is an antiferromagnet in 29 of 41, and gave moments to 30 of 43 that have no magnetic order."}, "notes": ["The moments are spins alone, and a site's is that within a sphere whose radius is about 0.4 of its atom's shortest bond.", "A label such as O1 counts that element's sites, in the structure's order.", "The values with spin–orbit coupling rest on a further run, with no atom moved and the spins started along c. All the others leave it out.", "The polarisation is averaged over about 0.1 eV.", "Nearly all the compounds of Cm from which the hull is built are copies of like elements' compounds, so a missing competing phase is likelier than usual.", "A partly filled 5f shell has several states in r²SCAN, and a calculation can end in one that is up to 0.1 eV per atom above the lowest, with another gap and another ranking of the magnetic orders.", "The moments on curium are the spins alone, without the orbital moment, which opposes the spin and is usually as large or larger. The real moments on curium, and their order, may be quite different, or they may vanish.", "r²SCAN can choose the wrong magnetic order in a metal."], "caution": "Some of these results are doubtful; see the notes after them.", "values": {"magnetic_order": "ferromagnetic", "kind_of_order_is_decided_in_this_method": true, "net_moment_μB_per_formula_unit": 5.0, "magnetisation_T": 0.38, "site_moments_μB": {"Cm": 5.1, "O1": -0.03, "O2": -0.16, "O3": -0.17}, "spin_polarisation_at_fermi_level_percent": 100, "whole_band_gap_of_the_insulating_spin_eV": 3.36, "with_spin_orbit": {"sizes_of_spin_moments_μB": {"Cm": 4.86, "O": {"from": 0.01, "to": 0.15}}, "net_spin_moment_μB_per_formula_unit": 4.89}, "without_it_on_the_same_k_points": {"sizes_of_spin_moments_μB": {"Cm": 5.1, "O": {"from": 0.03, "to": 0.17}}, "net_spin_moment_μB_per_formula_unit": 5.0}, "list_of_orders": [{"order": "parallel spins", "energy_meV_per_magnetic_atom": 0}, {"order": "spins opposed in none of the Cm–Cm pairs at 4.65 Å, all at 5.87 Å and all at 6.52 Å", "energy_meV_per_magnetic_atom": 11.2}, {"order": "spins opposed in all of the Cm–Cm pairs at 4.65 Å, half at 5.87 Å and all at 6.52 Å", "energy_meV_per_magnetic_atom": 13.1}, {"order": "spins opposed in all of the Cm–Cm pairs at 4.65 Å, half at 5.87 Å and none at 6.52 Å", "energy_meV_per_magnetic_atom": 13.5}]}, "structure": {"cell": {"a": 10.786, "b": 4.65, "c": 6.524, "beta": 108.7}, "sites": [["Na", "2a", 0, 0, 0], ["Na", "4i", 0.3048, 0, 0.1746], ["Na", "4i", 0.3232, 0, 0.644], ["Cm", "2c", 0, 0, 0.5], ["O", "2d", 0, 0.5, 0.5], ["O", "4i", 0.1392, 0, 0.3381], ["O", "4i", 0.1522, 0, 0.8079]], "relaxed_in": "r²SCAN", "starting_structure": "a guess, made by putting other elements into another crystal's structure, with its cell estimated from like compounds, by learned potentials and a fit to DFT's volumes"}, "ground_state": {"method": "r²SCAN", "program": "dft", "energy_above_hull_meV_per_atom": 0}, "notes_on_the_results": {"notes": ["By their coarse meshes of k-points, the list's energies can be several meV off.", "The pairs that O bridges at over 140° are Cm–O–Cm at 4.65 Å (180°).", "This is the lowest state found from seven collinear starts. The list's distances and energies, per Cm, are from rougher runs with fewer k-points, on the structure relaxed from parallel spins. With the two compared states relaxed and with the full k-points, the best other state (spins opposed in all of the pairs at 4.65 Å, half at 5.87 Å and all at 6.52 Å) lies 6.4 meV per Cm higher. The gap depends on the magnetic order: on the k-points of the final runs in r²SCAN, an order with opposed spins at +6.4 meV per Cm has a gap of about 0.5 eV, where the given order has none. The list leaves out further states, from +15.5 up.", "It is a half-metal, with its gap in the minority spin. r²SCAN puts the filled 5f levels of curium too high and the empty ones too low, which can close a gap, and then makes its magnetic order and spin polarisation unreliable. Such salts are usually insulators, so the real crystal may well have a gap."]}}